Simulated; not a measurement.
{"series": "decomposition of an adsorbed fragment, as the site's atoms change (reaction: GeH₃* → GeH₂* + H*; crystal: Ge; face: (001)-2×1; cover of the other sites: none; site: the two atoms of one dimer; other atom's group: H)", "what_changes": "the site's atoms", "about": "These values are gathered from the members' own records, and the series may have further members that aren't given here. A pair of members is compared in the methods that have both. The methods disagree on it if two put it in opposite orders, each by more than any stated margin, and it's otherwise too close to tell if one is within that margin. Signs are counted likewise. A percentage is null where the mean size is within the margin. Agreement between methods doesn't show that they're right.", "quantities": [{"quantity": "the reaction energy, in eV", "methods_and_checks": ["Plane-wave PAW DFT on slabs in the DFT code, with no zero-point terms. A learned potential proposed the structures, r²SCAN+rVV10 converged them, and any other method is a single point on those. This sort of step missed our check against measurements. Against a barrier that we estimated from the measured lifetime of SiH₃ on Si(001) and an assumed prefactor, with zero-point terms added and the lowest of our mechanisms, r²SCAN+rVV10 was 0.34 eV too low (36% of its size). On the same structures the error was 0.34 eV (37%) in HSE06-D3(BJ), 0.53 eV (56%) in rev-vdW-DF2, 0.40 eV (43%) in RPBE. RPBE has no dispersion term, so can put a state that dispersion binds, as it does a large adsorbed molecule, far too high. The methods' agreement is therefore also counted without it."], "members": [{"member": "at the two atoms of one dimer (Ge–GeH₃ and Ge–H)", "r²SCAN+rVV10": -0.41, "HSE06-D3(BJ)": -0.35, "rev-vdW-DF2": -0.25, "RPBE": -0.15}, {"member": "at the two atoms of one dimer (Ge–GeH₃ and Sn–H)", "note": "Its own record lists a doubt.", "r²SCAN+rVV10": -0.38, "HSE06-D3(BJ)": -0.31, "rev-vdW-DF2": -0.22, "RPBE": -0.15}], "agreement": {"margin": 0.03, "all methods but RPBE": {"on_each_member's_sign": {"agree": 2, "disagree": 0}, "on_each_pair's_order": {"agree": 0, "disagree": 0, "too_close_to_tell": 1}}, "all methods": {"on_each_member's_sign": {"agree": 2, "disagree": 0}, "on_each_pair's_order": {"agree": 0, "disagree": 0, "too_close_to_tell": 1}}, "HSE06-D3(BJ) against r²SCAN+rVV10": {"on_each_member's_sign": {"agree": 2, "disagree": 0}, "on_each_pair's_order": {"agree": 0, "disagree": 0, "too_close_to_tell": 1}, "mean_difference": 0.065, "mean_absolute_difference_as_percent_of_the_mean_size": 16.5, "mean_absolute_difference_in_changes_between_members_as_percent_of_their_mean_size": null}, "rev-vdW-DF2 against r²SCAN+rVV10": {"on_each_member's_sign": {"agree": 2, "disagree": 0}, "on_each_pair's_order": {"agree": 0, "disagree": 0, "too_close_to_tell": 1}, "mean_difference": 0.16, "mean_absolute_difference_as_percent_of_the_mean_size": 40.5, "mean_absolute_difference_in_changes_between_members_as_percent_of_their_mean_size": null}, "RPBE against r²SCAN+rVV10": {"on_each_member's_sign": {"agree": 2, "disagree": 0}, "on_each_pair's_order": {"agree": 0, "disagree": 0, "too_close_to_tell": 1}, "mean_difference": 0.245, "mean_absolute_difference_as_percent_of_the_mean_size": 62.0, "mean_absolute_difference_in_changes_between_members_as_percent_of_their_mean_size": null}}}]}